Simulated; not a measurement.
{"formula": "ZnCoON", "space_group": "P4/nmm", "property": "Bader charges", "method": {"name": "r²SCAN, with Bader's analysis of the density", "program": "our DFT code", "known_error": "In our tests on over 100 crystals, our DFT code's and VASP's mean charges of an element differed by 0.01 e in the median, and by about 0.3 e at most, in perchlorates, where our DFT code's match a calculation with all the electrons."}, "notes": ["A Bader charge is not an oxidation state: in a salt it's usually smaller, and in an alloy it also counts how the atoms share the space.", "Our own script averages the atoms' charges, and gives any maximum of the density on a bond between two like atoms of a non-metal or metalloid to those atoms.", "The remaining notes are on the crystal's structure and ground state.", "r²SCAN can choose the wrong magnetic order, or give one to a crystal that really has none."], "caution": "The crystal's structure or ground state is in some doubt; see the notes after the results.", "values": {"mean_charges_e": {"Zn": 1.12, "Co": 1.51, "O": -1.17, "N": -1.47}, "mean_basin_volumes_Å3": {"Zn": 11.3, "Co": 9.3, "O": 12.8, "N": 14.0}}, "structure": {"origin_choice": 2, "cell": {"a": 3.719, "c": 6.844}, "sites": [["Zn", "2a", 0.75, 0.25, 0], ["Co", "2c", 0.25, 0.25, 0.3964], ["O", "2b", 0.75, 0.25, 0.5], ["N", "2c", 0.25, 0.25, 0.1281]], "relaxed_in": "r²SCAN", "starting_structure": "a calculated one from the Open Quantum Materials Database"}, "ground_state": {"method": "r²SCAN", "program": "our DFT code", "energy_above_hull_meV_per_atom": 366, "magnetic_order": "antiferromagnetic", "kind_of_order_is_decided_in_this_method": false}, "notes_on_the_results": {"notes": ["The remaining notes are on the crystal's structure and ground state.", "The magnetic order is undecided, since the states that were compared may fill their orbitals differently.", "Without a U, the gap in r²SCAN of a compound with moments on an open d shell can be several times too narrow."]}, "run_times": {"this_property": ["Our DFT code, r²SCAN single point with Bader charges (16 atoms, 200 k-points, spin-polarised): 16 s on 16 vCPUs (AMD EPYC)."]}}